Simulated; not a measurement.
{"material": "amorphous SiO₂/largely crystalline HfO₂ with an oxide layer of 50% In and 50% Nd", "family": "dipole layers between amorphous silica and largely crystalline hafnia", "design": {"dopant": "Nd", "codopant": "In", "share": 50}, "added_cations_1e14_per_cm2": {"In": 3.63, "Nd": 3.63}, "method": "Learned potentials made this structure. NEP89 quenched the two films, and PET-MAD relaxed them, and then, with every mass set to 25 u, melted the middle of the stack at 5000 K, held it at 3200 K for 4.5 ps, cooled it to 1400 K in 9 ps and then to 100 K, and relaxed it. r²SCAN in our DFT code at 500 eV (PAW, Γ point, dipole correction) then relaxed it for up to 12 steps, towards 0.12 eV/Å. Atoms tagged 0 stayed where the potentials put them, and those tagged 2 moved as one body. The undoped stacks' and crystalline oxides' values were calculated beforehand in our DFT code, with the same PAW files. A threshold shift is the vacuum step of a blank, which is the same stack with a layer of HfO₂, less this stack's. The learned potential is poor for open 4f shells, so it melted La in place of Nd, and only the DFT relaxation tells the two apart. There Nd is trivalent, with its 4f electrons held in the core, so their levels are left out of the gap.", "check_against_measurements": "This method missed its check: for six elements, differences between mean shifts were 0.32 V off, where 0.25 was allowed and predicting no change gives 0.44. That supports a large change's direction, and not its size. The other quantities are unchecked. No measured shift was compared for In. No measured shift was compared for Nd.", "limits": "There is no silicon channel, gate metal or fixed charge, and the layer was put at the interface by hand. The potentials have no explicit long-range electrostatics. PET-MAD's energies favour large dipoles more than r²SCAN's do, so it probably exaggerates differences between layers. The slab's free faces can set its gap. The melt's height is fixed by an assumed volume for each oxide, which the added thickness mostly repeats.", "note": "This is one small glass. Its step scatters from glass to glass by 0.6 to 1.2 V, depending on the layer, so only the mean of many is a prediction. A state's shares are as our DFT code divides it among the atoms, and another division would give other shares.", "caution": "Some of these results are doubtful; see the notes after them.", "zero_of_the_shifts": "The blank only adds HfO₂ to HfO₂, which should shift nothing, yet its vacuum step lies 0.26 ± 0.05 V from that of the stack with no layer, for an unknown cause. So the zero of these shifts is unsure by about that much, and those from the blank were mostly more negative than the measured ones.", "threshold_shift_of_all_cells_V": {"mean": -0.443, "standard_error": 0.072, "cells": 127, "mean_from_the_stack_with_no_layer": -0.181}, "r2SCAN": {"vacuum_step_hafnia_less_silica_eV": -1.732, "slab_gap_eV": 3.454, "highest_filled_state_shares": {"Si": 0.0, "O": 0.95, "Hf": 0.03, "In": 0.01, "Nd": 0.01}, "lowest_empty_state_shares": {"Si": 0.04, "O": 0.56, "Hf": 0.09, "In": 0.27, "Nd": 0.04}, "threshold_shift_V": 0.771, "largest_force_left_eV_per_angstrom": 0.073, "dopants": {"In": {"effective_coordination_number": 5.12, "oxygen_bond_angstrom": 2.159, "share_of_its_oxygens_on_Si": 0.47, "share_of_its_oxygens_on_Hf": 0.58}, "Nd": {"effective_coordination_number": 5.01, "oxygen_bond_angstrom": 2.347, "share_of_its_oxygens_on_Si": 0.62, "share_of_its_oxygens_on_Hf": 0.52}}, "Si_O_Si_bridges": 40, "oxygens_on_one_Si": 16, "O_O_bonds": 0}, "structure_from_the_learned_potentials": {"cell_angstrom": [10.5, 10.5, 29.0], "elements": "Si O Si O O Si Si O Si O O O O Si O Si O O O O Si O Si O O Si Si Si O O O O Si O O Si O O O Si O O O Si O Si O O O O O O O Si Si O O O O O O O Si Si Si O Si O O Si O O Hf Hf Hf Hf Hf O O O Hf Hf O Hf Hf O O O O O O Hf O O O O O O Hf Hf O Hf O O O O O O Hf O O O Hf O Hf O Hf Hf O O O O O Hf O Hf O O O O O Hf Hf O Hf Hf O O O O O O O O O O O In O Nd In In O O Nd O O O Nd Nd O O In O", "tags": "11110010100100000000010111100001010100101010001010110011000111111111001122212222211122112112121211111212111212122212112122121212122112212111212211111111111111111111", "positions_angstrom": [[7.868, 5.158, 8.694], [4.602, 1.413, 13.573], [0.823, 0.591, 11.8], [7.893, 0.596, 10.283], [0.617, 8.298, 5.621], [5.634, 7.336, 8.302], [5.184, 5.534, 13.46], [6.863, 6.361, 8.751], [0.288, 8.797, 13.889], [8.092, 10.269, 7.697], [0.619, 5.64, 5.757], [4.815, 7.806, 9.591], [3.835, 1.949, 5.131], [0.667, 4.243, 6.587], [4.625, 6.351, 7.476], [8.202, 0.136, 6.103], [4.425, 3.103, 7.372], [7.179, 9.641, 5.291], [0.771, 4.534, 8.185], [8.822, 2.155, 8.332], [4.677, 1.736, 8.211], [5.816, 5.798, 14.932], [8.435, 2.931, 6.965], [2.727, 9.445, 9.332], [2.229, 3.583, 10.737], [2.967, 7.835, 13.048], [2.585, 2.125, 10.283], [1.352, 7.004, 6.217], [7.817, 1.752, 5.98], [5.42, 7.312, 5.129], [9.778, 3.491, 6.265], [0.6, 6.191, 10.336], [3.579, 0.453, 5.774], [0.446, 10.192, 10.495], [2.006, 3.444, 6.154], [3.804, 8.804, 10.359], [9.753, 10.49, 5.622], [1.272, 7.04, 7.85], [2.88, 8.029, 11.467], [5.799, 8.831, 5.696], [4.701, 9.822, 11.163], [2.869, 7.014, 5.668], [10.487, 1.914, 12.156], [7.788, 0.97, 8.746], [6.238, 1.427, 8.535], [0.658, 9.84, 6.119], [6.359, 5.596, 12.314], [2.009, 0.063, 5.564], [9.267, 5.925, 8.433], [0.725, 9.852, 7.728], [7.007, 3.06, 12.309], [0.941, 10.155, 13.188], [3.978, 0.544, 7.352], [3.627, 3.347, 5.976], [7.984, 9.694, 14.293], [1.716, 1.418, 9.086], [5.976, 8.555, 7.289], [4.214, 4.76, 5.378], [7.401, 4.099, 7.488], [6.643, 8.892, 14.631], [9.194, 8.77, 13.581], [4.137, 1.94, 9.756], [7.515, 4.53, 11.788], [0.375, 5.998, 8.782], [4.432, 2.816, 14.37], [3.872, 6.516, 13.295], [1.381, 10.31, 9.122], [9.0, 4.564, 12.477], [4.566, 9.791, 5.213], [4.319, 6.324, 5.873], [7.719, 4.479, 10.173], [3.687, 4.839, 16.758], [6.887, 4.356, 22.339], [9.474, 2.603, 23.437], [4.224, 9.605, 23.43], [0.887, 3.053, 15.692], [9.476, 9.602, 23.435], [8.327, 0.856, 23.863], [5.478, 6.104, 21.854], [2.756, 6.105, 22.05], [1.64, 4.356, 22.341], [5.762, 6.089, 19.777], [3.461, 7.816, 16.754], [0.133, 2.635, 19.515], [9.473, 6.102, 23.437], [5.518, 4.359, 23.814], [8.645, 10.276, 15.697], [9.439, 2.617, 15.146], [0.267, 7.858, 23.803], [4.421, 7.644, 19.705], [9.518, 4.29, 19.461], [1.64, 7.856, 22.334], [6.548, 3.32, 17.879], [8.326, 4.356, 23.865], [1.504, 8.0, 20.217], [0.267, 4.351, 23.811], [0.465, 8.805, 15.491], [0.847, 0.8, 20.199], [0.085, 9.383, 19.829], [5.66, 2.814, 19.641], [3.8, 9.997, 19.012], [6.889, 7.851, 22.335], [6.848, 7.885, 20.183], [2.753, 2.608, 22.054], [6.409, 0.897, 20.02], [2.911, 2.618, 15.005], [4.09, 0.213, 16.252], [0.229, 2.598, 21.855], [2.707, 4.151, 18.405], [8.008, 6.102, 22.043], [1.968, 6.207, 18.478], [5.474, 2.614, 21.854], [6.89, 0.856, 22.336], [2.753, 9.606, 22.042], [10.332, 10.327, 16.814], [5.516, 0.857, 23.802], [0.042, 5.982, 19.497], [2.854, 8.062, 18.644], [8.327, 7.849, 23.863], [0.925, 4.389, 17.107], [8.002, 2.607, 22.049], [3.077, 7.859, 23.86], [6.372, 9.112, 17.774], [4.224, 2.607, 23.44], [9.466, 7.631, 20.0], [1.638, 0.855, 22.336], [1.02, 4.599, 14.475], [3.077, 0.854, 23.861], [4.04, 2.281, 18.557], [0.226, 9.607, 21.85], [5.518, 7.856, 23.806], [2.909, 0.785, 17.753], [5.651, 9.502, 19.637], [3.076, 4.359, 23.871], [4.225, 6.106, 23.439], [5.606, 4.797, 16.647], [5.476, 9.601, 21.847], [7.707, 0.539, 13.42], [6.779, 4.392, 20.298], [9.885, 6.706, 17.62], [0.232, 6.101, 21.856], [9.689, 1.652, 17.772], [0.267, 0.851, 23.809], [8.0, 9.603, 22.053], [6.523, 6.207, 17.876], [3.5, 8.982, 14.049], [9.218, 9.605, 18.34], [8.791, 2.394, 13.176], [2.369, 1.102, 11.596], [1.305, 6.411, 16.076], [8.122, 7.749, 18.245], [5.095, 8.85, 15.978], [4.403, 4.64, 19.432], [4.447, 4.084, 13.363], [6.018, 1.002, 11.521], [1.497, 4.192, 20.108], [1.654, 2.368, 18.134], [1.393, 9.642, 18.09], [7.664, 1.852, 16.562], [0.872, 4.795, 12.046], [1.314, 7.54, 13.446], [5.641, 3.043, 15.458], [2.932, 0.437, 14.443], [1.392, 0.893, 15.978]]}, "structure_after_r2SCAN": {"cell_angstrom": [10.5, 10.5, 29.0], "elements": "Si O Si O O Si Si O Si O O O O Si O Si O O O O Si O Si O O Si Si Si O O O O Si O O Si O O O Si O O O Si O Si O O O O O O O Si Si O O O O O O O Si Si Si O Si O O Si O O Hf Hf Hf Hf Hf O O O Hf Hf O Hf Hf O O O O O O Hf O O O O O O Hf Hf O Hf O O O O O O Hf O O O Hf O Hf O Hf Hf O O O O O Hf O Hf O O O O O Hf Hf O Hf Hf O O O O O O O O O O O In O Nd In In O O Nd O O O Nd Nd O O In O", "tags": "11110010100100000000010111100001010100101010001010110011000111111111001122212222211122112112121211111212111212122212112122121212122112212111212211111111111111111111", "positions_angstrom": [[7.899, 5.193, 8.63], [4.752, 1.196, 13.405], [0.89, 0.401, 11.778], [7.94, 0.567, 10.269], [0.617, 8.298, 5.621], [5.634, 7.336, 8.302], [5.261, 5.351, 13.323], [6.863, 6.361, 8.751], [0.359, 8.519, 13.738], [8.092, 10.269, 7.697], [0.619, 5.64, 5.757], [4.86, 7.79, 9.607], [3.835, 1.949, 5.131], [0.667, 4.243, 6.587], [4.625, 6.351, 7.476], [8.202, 0.136, 6.103], [4.425, 3.103, 7.372], [7.179, 9.641, 5.291], [0.771, 4.534, 8.185], [8.822, 2.155, 8.332], [4.677, 1.736, 8.211], [5.853, 5.621, 14.811], [8.435, 2.931, 6.965], [2.785, 9.419, 9.265], [2.254, 3.496, 10.796], [3.018, 7.594, 12.894], [2.607, 2.048, 10.326], [1.352, 7.004, 6.217], [7.817, 1.752, 5.98], [5.42, 7.312, 5.129], [9.778, 3.491, 6.265], [0.497, 6.182, 10.311], [3.579, 0.453, 5.774], [0.5, 10.044, 10.462], [2.006, 3.444, 6.154], [3.802, 8.753, 10.332], [9.753, 10.49, 5.622], [1.272, 7.04, 7.85], [2.856, 7.883, 11.34], [5.799, 8.831, 5.696], [4.636, 9.744, 11.22], [2.869, 7.014, 5.668], [10.567, 1.709, 12.172], [7.788, 0.97, 8.746], [6.238, 1.427, 8.535], [0.658, 9.84, 6.119], [6.452, 5.476, 12.208], [2.009, 0.063, 5.564], [9.27, 5.971, 8.29], [0.725, 9.852, 7.728], [7.035, 2.923, 12.093], [1.048, 9.89, 13.1], [3.978, 0.544, 7.352], [3.627, 3.347, 5.976], [8.063, 9.468, 14.094], [1.722, 1.373, 9.128], [5.976, 8.555, 7.289], [4.214, 4.76, 5.378], [7.401, 4.099, 7.488], [6.746, 8.629, 14.422], [9.279, 8.563, 13.366], [4.157, 1.882, 9.774], [7.584, 4.408, 11.676], [0.349, 6.008, 8.749], [4.566, 2.598, 14.185], [3.943, 6.293, 13.089], [1.419, 10.259, 9.104], [9.041, 4.375, 12.422], [4.566, 9.791, 5.213], [4.319, 6.324, 5.873], [7.872, 4.481, 10.091], [3.831, 4.471, 16.534], [7.029, 3.962, 22.11], [9.616, 2.209, 23.209], [4.366, 9.211, 23.201], [1.01, 2.804, 15.389], [9.618, 9.208, 23.206], [8.469, 0.462, 23.634], [5.62, 5.71, 21.626], [2.898, 5.711, 21.821], [1.782, 3.962, 22.112], [5.926, 5.707, 19.561], [3.541, 7.451, 16.52], [0.256, 2.251, 19.296], [9.615, 5.708, 23.208], [5.66, 3.964, 23.585], [8.755, 10.029, 15.494], [9.515, 2.445, 14.939], [0.41, 7.464, 23.575], [4.575, 7.257, 19.458], [9.684, 3.931, 19.249], [1.782, 7.462, 22.105], [6.681, 2.938, 17.655], [8.468, 3.962, 23.636], [1.644, 7.605, 19.986], [0.409, 3.957, 23.582], [0.506, 8.451, 15.34], [1.006, 0.41, 19.974], [0.23, 8.993, 19.599], [5.819, 2.425, 19.398], [3.937, 9.621, 18.796], [7.031, 7.457, 22.106], [6.998, 7.509, 19.958], [2.895, 2.214, 21.825], [6.56, 0.509, 19.798], [3.048, 2.368, 14.809], [4.193, -0.121, 16.054], [0.371, 2.204, 21.626], [2.846, 3.778, 18.179], [8.15, 5.708, 21.815], [2.12, 5.84, 18.239], [5.617, 2.22, 21.625], [7.033, 0.462, 22.107], [2.895, 9.212, 21.813], [10.443, 10.023, 16.629], [5.658, 0.463, 23.574], [0.217, 5.605, 19.275], [3.003, 7.698, 18.424], [8.469, 7.454, 23.634], [1.094, 4.027, 16.868], [8.145, 2.213, 21.82], [3.219, 7.465, 23.632], [6.48, 8.716, 17.536], [4.366, 2.213, 23.211], [9.613, 7.238, 19.772], [1.78, 0.461, 22.107], [1.142, 4.414, 14.264], [3.219, 0.46, 23.632], [4.169, 1.911, 18.35], [0.368, 9.213, 21.621], [5.66, 7.462, 23.578], [3.03, 0.428, 17.566], [5.794, 9.119, 19.392], [3.218, 3.965, 23.642], [4.368, 5.712, 23.211], [5.739, 4.479, 16.465], [5.618, 9.207, 21.618], [7.732, 0.349, 13.287], [6.923, 3.998, 20.075], [10.061, 6.337, 17.391], [0.375, 5.707, 21.628], [9.763, 1.308, 17.604], [0.409, 0.457, 23.58], [8.142, 9.209, 21.824], [6.719, 5.836, 17.677], [3.562, 8.708, 13.917], [9.346, 9.232, 18.13], [8.788, 2.194, 12.976], [2.42, 0.972, 11.601], [1.426, 6.109, 15.907], [8.281, 7.372, 18.009], [5.183, 8.489, 15.742], [4.58, 4.279, 19.149], [4.573, 3.882, 13.21], [6.031, 0.88, 11.406], [1.652, 3.834, 19.892], [1.772, 2.005, 17.954], [1.519, 9.287, 17.866], [7.854, 1.609, 16.272], [0.815, 4.726, 11.941], [1.377, 7.251, 13.3], [5.827, 2.801, 15.22], [3.074, 0.194, 14.235], [1.475, 0.614, 15.752]]}, "notes_on_the_results": {"known_limit": "Where our DFT code holds a lanthanide's 4f shell in the core, it uses pslibrary's PAW files with an added f projector. That projector was set by agreement with VASP, so a repeat in VASP isn't wholly independent. "}, "run_times": ["melt and quench of 2 cells with the learned potential PET-MAD, 64 runs (164 atoms): 2,757 to 4,960 s each on 4 vCPUs (AMD EPYC, Intel Xeon).", "r²SCAN relaxation in our DFT code, 127 runs (164 atoms): 118 to 1,465 s each on 16 vCPUs (AMD EPYC, Intel Xeon).", "HSE06 single point in our DFT code, 4 runs (164 atoms): 840 to 1,235 s each on 16 vCPUs (Intel Xeon)."]}